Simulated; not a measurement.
{"formula": "InP", "space_group": "F-43m", "property": "point defect", "of": {"defect": "interstitial As"}, "method": {"name": "r²SCAN+rVV10 supercell at one k-point, searched from several starting structures in PBEsol, corrected for its size, and set against HSE06's band edges, with the energies of the states that are stable or nearly so from a larger supercell of 128 atoms", "program": "VASP 6.6.1, with our DFT code for the band edges and the permittivity, and pydefect 0.10.1 for the correction", "known_error": "This sort of defect wasn't checked systematically, but donors' levels deeper than 0.1 eV were 0.4 eV from measured ones on average, and anion vacancies' 0.6 eV; formation energies were 0.5 eV off for Schottky and Frenkel pairs, nearly all in halides, and a like calculation of neutral oxygen vacancies was 0.8 eV off; those tests had no larger supercell."}, "notes": ["Charges from +3 to −3 were calculated, in a supercell of 54 atoms whose images lie 12.5 Å apart. There, at one mean-value k-point, away from Γ, VASP relaxed 28 defect structures with PBEsol, and then, with r²SCAN+rVV10, the best at each charge that the defect held. A relaxation stops, often at its first step in the second functional, once it is predicted to gain under 4 meV more in the first or 8 meV in the second, and that gain is counted. One that runs out of steps may have up to 50 meV left. The size correction (after Kumagai and Oba) uses a static permittivity of 12.5."], "caution": "Some of these results are doubtful; see the notes after them.", "values": {"host_band_gap_eV": 1.42, "stable_charges": [3, 1, 0, -1], "further_charges_may_be_stable": true, "transition_levels": [{"charges": "+3/+1", "above_valence_band_eV": 0.21, "below_conduction_band_eV": 1.21}, {"charges": "+1/0", "above_valence_band_eV": 0.88, "below_conduction_band_eV": 0.53}, {"charges": "0/-1", "above_valence_band_eV": 1.31, "below_conduction_band_eV": 0.11}], "formation_energy_with_fermi_level_at_valence_band_top_eV": {"+3": 1.9, "+2": 2.15, "+1": 2.32, "0": 3.2, "-1": 4.5, "-2": 6.75}, "formation_energy_with_fermi_level_in_mid_gap_eV": 3.02, "growth_for_these_energies": {"favours_the_defect": "most", "chemical_potentials_from_elements_at_0_K_eV": {"As": -0.01}, "in_equilibrium_with": ["elemental P", "solid InAs from the Materials Project"]}, "unpaired_electrons": {"+3": 0, "+1": 0, "0": 1, "-1": 0}, "capture_of_a_carrier": {"charge_before": 0, "captures": "hole", "zero_phonon_line_eV": 0.88, "relaxation_energy_eV": 0.63, "mean_phonon_energy_meV": null, "huang_rhys_factor": null, "classical_barrier_to_nonradiative_capture_eV": null, "emission_peak_if_radiative_eV": null, "emission_width_at_300_K_eV": null}}, "structure": {"cell": {"a": 5.886}, "sites": [["In", "4a", 0, 0, 0], ["P", "4c", 0.25, 0.25, 0.25]], "relaxed_in": "r²SCAN+rVV10", "starting_structure": "a measured one from the Crystallography Open Database"}, "ground_state": {"method": "r²SCAN+rVV10", "program": "our DFT code", "energy_above_hull_meV_per_atom": 0, "magnetic_order": "none"}, "notes_on_the_results": {"notes": ["Aligned by the mean electrostatic potential, HSE06's valence-band top lies 0.23 eV below r²SCAN+rVV10's, and its conduction-band bottom 0.12 eV above r²SCAN+rVV10's, whose gap is 1.06 eV with the supercell's settings. Unless it is said below, a deep level stays put while those edges move, so its depth changes by that edge's shift.", "With r²SCAN+rVV10, VASP also relaxed the states that are stable or nearly so in a larger supercell, of 128 atoms whose images lie 16.6 Å apart, and corrected them likewise. That changed their energies by −0.02 eV at +3, +0.12 eV at +2, +0.08 eV at +1, +0.06 eV at 0, +0.11 eV at 0 with the electron trapped and +0.03 eV at −1. The results include those changes, while the structures, the relaxation that follows a capture and any other state's energy are the first cell's. Counting from the valence-band top, the first cell alone gave (+3/+2) at 0.11 eV; (+2/+1) at 0.20 eV; (+1/0) at 0.91 eV; (0/−1) at 1.33 eV.", "The level (+3/+1) takes more than one electron at once, but there the charge +2 lies 0.04 eV higher, so near that a negative U isn't shown.", "At a charge of −1, it has 3 In at 2.47 to 2.70 Å and 2 P at 2.61 to 2.85 Å, and one P atom has moved 1.4 Å away from it. At a charge of 0, with one unpaired electron and 68% of the atoms' spin on one As and one P, it has 1 P at 2.37 Å and 3 In at 2.51 to 2.79 Å, and one P atom has moved 1.3 Å away from it. At a charge of +1, it has 1 P at 2.49 Å and 4 In at 2.61 to 2.76 Å, and one P atom has moved 2.5 Å away from it. At a charge of +3, it has 4 P at 2.48 Å.", "From its element at 0 K, whatever else that would form, it costs 0.02 eV less.", "At a charge of 0 the defect can capture a hole from the valence-band top, which frees 0.88 eV. The atoms then rearrange, by 48.7 amu^½ Å in mass-weighted distance, and give 0.63 eV to phonons, so the emission peaks at 0.25 eV. Of that relaxation, 0.07 eV is the correction for the cell's size, mostly for the ions' polarisation beyond it. The motion and its forces are only those within the cell. An atom moves by 1.5 Å or more, so that distance is too long if a like site lies nearer. By the forces that set off that motion, the phonons' mean energy is 15 meV, and so the Huang–Rhys factor is 41. That makes the band 0.23 eV wide at half its height in the cold, and 0.43 eV at 300 K. The two states' parabolas cross 0.02 eV up, which is the classical barrier to capture without light. Any error in HSE06's gap passes into these energies. One pair of parabolas doesn't describe so long a move, so the phonons' energy, the Huang–Rhys factor and the barrier can't be trusted. By these energies so much of what the capture frees goes to phonons that it would hardly give light, so its peak and width are only for information. In our tests in GaN, this method's emission peaks were 0.15 to 0.9 eV too low.", "That near the valence-band top, and at so high a charge, (+3/+1) may not lie in the gap at all, given the error of the correction for the cell's size. The search stops at a charge of +3, though the defect has more electrons to lose. So a level may be missing, and the formation energy too high where the Fermi level is low.", "With the Fermi level at the valence-band top, the formation energy is 8.69 eV at a charge of −3. By these runs that charge is never stable, and in a larger cell the defect may not keep it.", "At a charge of −2, where it isn't stable, the last carriers may be the band's own, which only so small a cell holds near the defect. The size correction reaches 1.5 eV in the first supercell, so the energy at a charge of +3 is less sure. The level (+3/+1) lies inside r²SCAN's own valence band, and would leave the gap if it moved with that edge to HSE06's. The level (0/−1) lies inside r²SCAN's own conduction band, and would leave the gap if it moved with that edge to HSE06's. The level (0/−1) lies so near the conduction-band bottom that the charge −1 may not be stable. Each charge's spin was chosen at a k-point that splits degenerate levels, and in PBEsol unless another came close there, so a higher one may be the true one. Only its likeliest places were calculated, so a lower one may have been missed. At a charge of +1 it has pushed one P so far that it may have taken that atom's site, and left that atom as the interstitial. The two may then cost less apart. Only the nearest neighbours are listed, so longer bonds may be left out.", "The functionals r²SCAN+rVV10 and HSE06 agree that this defect can turn positive (a donor level) or negative (an acceptor level), and that it is stable at a charge of +3, +1, 0 and −1. A level counts here however deep it is, and needn't dope the crystal. Further charges may be stable in each. Of the levels that can be compared, (+3/+1) differs most: r²SCAN+rVV10 and HSE06 put it 15% and 21% of the way up their gaps, and differ by 6% of the gap. These results aren't independent: the hybrid starts from r²SCAN+rVV10's structures and spins and tries no other charge, and r²SCAN+rVV10 takes HSE06's band edges. The defect wasn't calculated in DD-RSH-CAM.", "Across a series of dopants between the atoms in this crystal, r²SCAN+rVV10, HSE06 and DD-RSH-CAM agree on the trend of the levels that all three give as values. Among 13 dopants, 31 pairs of those levels have the same charges and lie at least 5% of the gap apart in some functional, and all three put 31 of these pairs in the same order. That leaves out any level that one of them doesn't settle, on which they may agree less. On whether a dopant can turn positive, negative, both or neither anywhere in the gap, they agree for 12 of the 13 whose stable charges all three give.", "The remaining notes are on the crystal's structure and ground state.", "At its size, the gap in r²SCAN+rVV10 is typically 20 to 40% too narrow, by our tests, and can be under half the real one."]}, "run_times": {"this_property": ["Our DFT code, r²SCAN single point, 2 runs (2 atoms): 2 s (6×6×6 k-mesh) and 3 s (9×9×9 k-mesh) on 4 vCPUs (Intel Xeon).", "Our DFT code, r²SCAN single point with band energies, 3 runs (2 atoms): from 4 s (7×7×7 k-mesh, bands at 4 k-points) to 7 s (6×6×6 k-mesh, bands at 45 k-points) on 4 vCPUs, summing to 17 s.", "Our DFT code, HSE06 single point with band energies (2 atoms, 7×7×7 k-mesh, bands at 2 k-points): 11 s on 16 vCPUs (AMD EPYC).", "Our DFT code, r²SCAN DFPT Γ-point phonons, permittivity and Born charges with their ground state (2 atoms, 432 k-points, 2,000-point k-mesh for the density and further k-points of its own for the field's response): 14 s on 4 vCPUs (AMD EPYC).", "pydefect, finite-size charge corrections, 45 runs: 1 to 3 s each on 4 vCPUs, summing to 89 s.", "Its runs, timed or not, include those on the perfect crystal, and any on an element, but not those behind its hull of competing phases."]}}